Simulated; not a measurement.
{"property": "adsorption energy beyond DFT", "adsorbate": "CF2", "adsorbate_name": "difluorocarbene", "adsorbate_formula": "CF2", "surface": "bare Mo(110)", "series": ["Adsorption of CFx on bare Mo(110), changing the number of F", "Adsorption of CF2 on the close-packed faces of bare metals, changing the metal", "Adsorption of CF2 on the metals, nitrides and oxides that meet in selective deposition, changing the surface"], "definition": "The energy of the slab with one adsorbate, less those of the relaxed clean slab and the free adsorbate, so that a negative one means binding. It has no zero-point, thermal or spin–orbit term.", "slab": "The slab was cut from the bulk crystal, with 4 atomic layers. The lowest 2 are held at the bulk's places. Its cell has 64 Mo, and one adsorbate on one side, which is 0.89 per nm².", "structures": "A value beyond DFT is from single points on r²SCAN+rVV10's lattice and structures, and not at its own minimum. The structure with the adsorbate is the lowest found in which it stays whole, from poses that learned potentials proposed. Its C is bonded to 3 Mo of the surface; 2 of its F are each bonded to 1 Mo of the surface.", "methods": {"RPA": "Exact exchange and the RPA's correlation on PBEsol's orbitals, with PAW, cutoffs of 570 eV for the orbitals and 200 eV for the response, and the DFT code's own corrections for that cutoff and for the mesh. It takes the whole slab, without spin, in a cell 22 Å high, with a shifted 2×2 mesh, and the free adsorbate in a box. The slab has Fermi–Dirac smearing of 0.1 eV.", "the functionals": "Plane-wave PAW DFT, with a dipole correction and Gaussian smearing of 0.2 eV, extrapolated to none. r²SCAN+rVV10 relaxed the slabs at a cutoff of 570 eV with a Γ-centred 3×3 mesh. rev-vdW-DF2 and vdW-DF2 each relaxed the lowest structure and its references again, with no search of its own (so a looser form may be lower in it) and with the slab scaled to its own lattice, at 510 eV (570 for vdW-DF2). The free adsorbate is in a box, at Γ with 0.01 eV of smearing. The DFT code's cutoffs are the middle of a smooth edge, and its single points have its search for lower electronic states. The slab's runs have no spin."}, "known_errors": {"beyond DFT": "This sort of face and adsorbate is unchecked against measurements. Against 16 measured energies of NH₃ and small organic molecules on Cu, Ag, Au and Pt, RPA erred by 0.12 eV (18%) on average, and missed our marks for changes between like cases; r²SCAN+rVV10 erred by 0.22 eV (31%) in the same cases. In tests of convergence alone, a finer mesh or a higher response cutoff moved the RPA by 0.01 eV (1%) on average.", "the functionals": "Against 21 measured energies of atoms, CH₃, CO and NO on late transition metals, most at a higher coverage than ours, r²SCAN+rVV10 failed our check. It missed them by 0.55 eV on average (23% of their mean), always binding too strongly, and changes between like cases by 0.14 eV (38%). The other methods' errors in the energies were 20% in rev-vdW-DF2, 8% in vdW-DF2 and 8% in RPBE. For CO and NO alone r²SCAN+rVV10's error was 51%, and it put CO on another site on 4 of 5 metals where it is measured on top. None of those adsorbates had F. Against the RPA on its own structures, on Cu, Ru, Mo and TiN, r²SCAN+rVV10 bound molecules more strongly by 0.42 eV on average (44%, in 38 cases), and atoms and radicals by 0.45 eV (12%, in 17). rev-vdW-DF2 did so by 21% and 13%. In 70 random cases, two searches that were at least as thorough as this one differed by over 0.05 eV in five (by up to 1.2 eV, or about 50%), and in a sixth only one of them found a minimum with the molecule whole. So a lower structure is missed in a few per cent or more. In 25 cases, 1.3 to 2 times the area moved the energy by 0.02 eV on average (1%), and 0.19 at most. On ten metallic faces two more held layers moved CO's and O's energies by 0.06 eV on average (2%), and by 0.13 at most."}, "notes": ["In r²SCAN+rVV10 the search also met a lower product of a reaction, so the whole adsorbate is at best metastable."], "adsorption_energy_eV": {"RPA": -2.02, "r²SCAN+rVV10": -2.7, "rev-vdW-DF2": -2.48, "vdW-DF2": -2.01}, "agreement": "All the methods agree on the sign.", "structure": {"about": "In Å, from the slab's nearest atom, with z along the outward normal.", "cell_ang": [[10.891, 0.0, 0.0], [-3.63, 10.268, 0.0], [0.0, 0.0, 24.0]], "adsorbate": ["C 1.15 -0.81 1.51", "F 0.92 -1.99 2.25", "F 2.19 -0.21 2.25"], "nearest_atoms_of_the_slab": ["Mo 0.00 0.00 0.00", "Mo 2.84 -0.08 -0.04", "Mo 1.03 -2.65 -0.04", "Mo 3.76 -2.66 -0.11", "Mo 1.88 2.53 -0.11", "Mo -1.76 -2.62 -0.11", "Mo 1.88 -1.33 -2.20", "Mo 5.53 -0.06 -0.09", "Mo 1.90 -5.20 -0.09", "Mo -2.66 -0.05 -0.08"]}, "run_times": ["the RPA on PBEsol's orbitals, in the DFT code, 3 runs (3 to 67 atoms): 18 to 194 s each on one H200."]}